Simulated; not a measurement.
{"layers_of": "N(CH3)2", "formula": "C2H6N", "series": "Only the coverage changes.", "face": "CoAl(110)", "about": "Part of a network of reactions for the thermal atomic layer deposition of CoAl on itself. The slab was cut from the crystal at rev-vdW-DF2's lattice (a = 2.839 Å), and is 6.2 Å thick, with its lowest 50% of atoms held and Al and Co outermost. It's the face that NiAl and RhAl have lowest in rev-vdW-DF2, and its surface energy is 5% above that of CoAl's own lowest, (210), at the middle of the film's range of chemical potentials. In rev-vdW-DF2's tests of this slab with Cl, CO and an adatom, a finer k-mesh than the energies' moved an energy of adsorption by up to 0.02 eV (0.8%), a wider cell (where the site was the same) by 0.006 eV (0.3%), and more held layers by 0.04 eV (1.9%), where the percentages are of those energies' mean size. The clean slab has no moment in rev-vdW-DF2, but r²SCAN+rVV10 has a magnetic state that is 41 meV an atom lower, which isn't used.", "method": "Plane-wave PAW DFT in our DFT code. rev-vdW-DF2 made the structures and vibrations, from starts that learned potentials proposed, and r²SCAN+rVV10, optB88-vdW and RPBE are single points on those structures. optB88-vdW is close kin to rev-vdW-DF2, so their agreement shows little. RPBE has no dispersion, so it binds large fragments too weakly, to the slab and to each other. A star marks what is adsorbed. Energies are electronic, with no zero-point energy unless they say so. PET-MAD ran with D3 dispersion. The slab is Al32Co32, with its lowest 32 atoms held, in a cell of 0.91 nm² by 25 Å, with a dipole correction. Its k-mesh is 2×2 shifted for structures and 3×3 shifted for energies, which are extrapolated from a Gaussian smearing of 0.2 eV. Each energy had a search for lower electronic states. rev-vdW-DF2's also tested for a magnet, and the other methods have spin only where it found one. Each layer is the lowest that was found with every copy whole and touching the slab, and with no atom of the slab over about 1.8 Å from its site. It has to repeat with the cell, so an order that doesn't fit is missed. Copies may not come within bonding distance, of about 1.25 single bonds, except by metal, Si or B atoms, or as bare P. Nothing here tests a layer against breaking up, or against a compound of the film.", "known_errors": ["Against 9 binding energies of H, O and small molecules on Ru, Rh and Ir, derived from measurements, the mean absolute error was 0.33 eV (29% of the mean size) in rev-vdW-DF2, 0.49 (43%) in r²SCAN+rVV10, 0.33 (29%) in optB88-vdW and 0.29 (25%) in RPBE. In rev-vdW-DF2, all of them were too strong. RPBE's error is mostly that of NH₃ and two alkanes, which it binds too weakly or not at all. In rev-vdW-DF2, 7 differences between them of over 0.2 eV (0.61 on average) were 25% off, and 100% had the right sign. So rev-vdW-DF2 missed our pass mark (0.2 eV and 25%, with differences under 50% off and 85% right in sign). Trends between faces are barely tested. No measured case had a halogen, a precursor or a large ligand, or was on Mo or a compound.", "Against the 7 densest layers seen in vacuum on Ru and Rh, the mean absolute error was 0.10 of a layer (17% of the mean size) in rev-vdW-DF2, 0.14 (23%) in r²SCAN+rVV10, 0.10 (17%) in optB88-vdW and 0.08 (14%) in RPBE. Ours end where one more molecule binds by under 30 kT, partly at assumed temperatures, and Cl's and Br's were 56% and 31% too dense in rev-vdW-DF2, though slow sticking may limit the measured ones. Against 2 measured falls of binding with coverage on Ru, the mean absolute error was 0.18 eV (41% of the mean size) in rev-vdW-DF2, 0.15 (34%) in r²SCAN+rVV10, 0.18 (40%) in optB88-vdW and 0.07 (16%) in RPBE. So rev-vdW-DF2 met our pass mark (20% in the layers, and 0.2 eV and 50% in the falls). No measured case was of a large ligand, or on Mo or a compound.", "For 42 random fragments and faces, a search twice as long from another seed differed by 0.010 eV a copy on average over 216 counts (4% of their mean change with coverage), and 0.24 at worst, where no atom of the slab had moved by over 0.8 Å. Where one had, it was 0.037 eV a copy on average over 69 counts (11% of their mean change with coverage), and 0.23 at worst.", "In 54 random cases with no spin in the narrower cells, VASP's r²SCAN+rVV10 gave the changes in a copy's mean energy with coverage within 0.011 eV of this program's on average (2.4% of their mean size), and 0.05 eV at worst."], "search": "At each count the learned potential PET-MAD began 48 to 96 relaxations, of ordered and random arrangements and of changes to the lowest. Another learned potential also ranked the lowest, with short anneals. DFT relaxed up to 4 of each count, and a lower one may exist.", "reaction": "2 CH4(g) + NH3(g) → N(CH3)2* + 2.5 H2(g)", "how_to_read": "A further copy's energy is the mean for those added since the row before. Structures have z from the clean slab's highest atom, and leave out H. Distances between copies leave out H.", "clean_face_in_rev-vdW-DF2": {"sides_Å": [[9.83, 0.0], [-3.28, 9.27]], "repeats_of_its_smallest_cell": 8, "work_function_eV": 5.0, "highest_atoms_Å": "Al 4.92 6.95 -2.12; Al 0.00 6.95 -2.12; Al 3.28 4.64 -2.12; Al 6.56 2.32 -2.12; Al -1.64 4.64 -2.12; Al 1.64 2.32 -2.12; Al 1.64 9.27 -2.12; Al -3.28 9.27 -2.12; Co 5.74 4.64 -2.14; Co 0.82 4.64 -2.14; Co 4.10 2.32 -2.14; Co 4.10 9.27 -2.14; Co -0.82 2.32 -2.14; Co -0.82 9.27 -2.14; Co 2.46 6.95 -2.14; Co -2.46 6.95 -2.14; Al 6.56 5.80 0.00; Al 1.64 5.79 0.00; Al 4.92 3.48 0.00; Al 8.19 1.16 0.00; Al 0.00 3.48 0.00; Al 3.28 1.16 0.00; Al 3.28 8.11 0.00; Al -1.64 8.11 0.00; Co 4.10 5.80 -0.20; Co -0.82 5.80 -0.20; Co 2.46 3.48 -0.20; Co 5.74 1.16 -0.20; Co 7.37 3.48 -0.20; Co 0.82 1.16 -0.20; Co 0.82 8.11 -0.20; Co 5.73 8.11 -0.20"}, "layers": [{"copies": 1, "per_nm²": 1.1, "each_further_copy_eV": {"rev-vdW-DF2": 1.2, "r²SCAN+rVV10": 1.28, "optB88-vdW": 1.16, "RPBE": 2.47, "range": "1.31 eV, 86% of their mean size (0.12 eV without RPBE)", "signs": "agree"}, "in_rev-vdW-DF2": {"copies_by_their_bonds": {"H to 1 Co; N to 1 Al and 1 Co": 1}, "bonds_to_the_slab_Å": {"H–Co": "1.80", "N–Al": "1.97", "N–Co": "2.05"}, "mean_bader_charge_e": -0.67, "work_function_eV": 4.28, "largest_move_of_a_slab_atom_Å": 0.16, "structure_Å": "C 4.77 8.95 2.63; N 4.52 7.95 1.58; C 4.44 6.65 2.26"}}, {"copies": 2, "per_nm²": 2.2, "each_further_copy_eV": {"rev-vdW-DF2": 1.14, "r²SCAN+rVV10": 1.23, "optB88-vdW": 1.08, "RPBE": 2.49, "range": "1.41 eV, 95% of their mean size (0.15 eV without RPBE)", "signs": "agree"}, "mean_of_all_copies_eV": {"rev-vdW-DF2": 1.17, "r²SCAN+rVV10": 1.26, "optB88-vdW": 1.12, "RPBE": 2.48}, "in_rev-vdW-DF2": {"copies_by_their_bonds": {"H to 1 Co; N to 1 Al and 1 Co": 2}, "bonds_to_the_slab_Å": {"H–Co": "1.80", "N–Al": "1.98", "N–Co": "2.05"}, "to_the_nearest_other_copy_Å": "3.91", "mean_bader_charge_e": -0.69, "work_function_eV": 3.79, "largest_move_of_a_slab_atom_Å": 0.17, "structure_Å": "C 4.78 8.95 2.63; N 4.52 7.95 1.58; C 4.43 6.65 2.26; C 3.57 2.84 2.63; N 2.71 2.27 1.58; C 1.52 1.76 2.26"}}, {"copies": 3, "per_nm²": 3.3, "each_further_copy_eV": {"rev-vdW-DF2": 1.37, "r²SCAN+rVV10": 1.48, "optB88-vdW": 1.28, "RPBE": 2.87, "range": "1.59 eV, 91% of their mean size (0.20 eV without RPBE)", "signs": "agree"}, "mean_of_all_copies_eV": {"rev-vdW-DF2": 1.24, "r²SCAN+rVV10": 1.33, "optB88-vdW": 1.17, "RPBE": 2.61}, "in_rev-vdW-DF2": {"copies_by_their_bonds": {"N to 1 Al and 1 Co": 2, "H to 1 Co; N to 1 Al and 1 Co": 1}, "bonds_to_the_slab_Å": {"H–Co": "1.84", "N–Al": "1.97 to 1.99", "N–Co": "2.05 to 2.07"}, "to_the_nearest_other_copy_Å": "3.36 to 3.40", "mean_bader_charge_e": -0.7, "work_function_eV": 3.53, "largest_move_of_a_slab_atom_Å": 0.17, "structure_Å": "C -2.02 6.19 2.58; N -1.14 6.87 1.61; C 0.01 7.35 2.39; C -0.16 2.08 2.62; N -0.39 1.05 1.60; C -0.49 -0.22 2.31; C 3.32 6.63 2.61; N 2.96 5.65 1.58; C 2.85 4.35 2.27"}}, {"copies": 4, "per_nm²": 4.4, "each_further_copy_eV": {"rev-vdW-DF2": 1.23, "r²SCAN+rVV10": 1.27, "optB88-vdW": 1.13, "RPBE": 2.86, "range": "1.73 eV, 107% of their mean size (0.14 eV without RPBE)", "signs": "agree"}, "mean_of_all_copies_eV": {"rev-vdW-DF2": 1.24, "r²SCAN+rVV10": 1.32, "optB88-vdW": 1.16, "RPBE": 2.67}, "in_rev-vdW-DF2": {"copies_by_their_bonds": {"N to 1 Al and 1 Co": 4}, "bonds_to_the_slab_Å": {"N–Al": "1.99", "N–Co": "2.07"}, "to_the_nearest_other_copy_Å": "3.37", "mean_bader_charge_e": -0.71, "work_function_eV": 3.3, "largest_move_of_a_slab_atom_Å": 0.17, "structure_Å": "C 4.61 1.58 2.59; N 5.44 2.27 1.59; C 6.60 2.80 2.32; C -1.94 6.22 2.59; N -1.11 6.90 1.59; C 0.04 7.44 2.32; C 0.05 2.07 2.59; N -0.32 1.07 1.59; C -0.44 -0.20 2.32; C 3.32 6.71 2.59; N 2.95 5.70 1.59; C 2.84 4.44 2.32"}}, {"copies": 5, "per_nm²": 5.5, "each_further_copy_eV": {"rev-vdW-DF2": 3.84, "r²SCAN+rVV10": 4.31, "optB88-vdW": 3.65, "RPBE": 5.5, "range": "1.85 eV, 43% of their mean size (0.66 eV without RPBE)", "signs": "agree"}, "mean_of_all_copies_eV": {"rev-vdW-DF2": 1.76, "r²SCAN+rVV10": 1.92, "optB88-vdW": 1.66, "RPBE": 3.24}, "in_rev-vdW-DF2": {"copies_by_their_bonds": {"H to 1 Co; N to 1 Al and 1 Co": 2, "N to 1 Al and 1 Co": 2, "N to 1 Al": 1}, "bonds_to_the_slab_Å": {"H–Co": "1.65 to 1.73", "N–Al": "1.92 to 2.08", "N–Co": "2.00 to 2.12"}, "to_the_nearest_other_copy_Å": "3.01 to 3.13", "mean_bader_charge_e": -0.72, "work_function_eV": 3.53, "largest_move_of_a_slab_atom_Å": 0.71, "structure_Å": "C -1.70 6.72 2.84; N -0.91 6.99 1.63; C 0.38 7.48 2.06; C 0.03 0.50 2.60; N 1.21 0.49 1.72; C 2.31 1.02 2.52; C 2.70 8.60 3.65; N 3.50 8.01 2.61; C 4.60 7.33 3.27; C 5.97 1.93 2.12; N 6.10 3.23 1.49; C 6.38 4.16 2.57; C 3.09 4.69 2.51; N 1.94 4.52 1.62; C 0.80 4.22 2.51"}}, {"copies": 6, "per_nm²": 6.6, "each_further_copy_eV": {"rev-vdW-DF2": 5.07, "r²SCAN+rVV10": 5.09, "optB88-vdW": 5.16, "RPBE": 7.36, "range": "2.29 eV, 40% of their mean size (0.09 eV without RPBE)", "signs": "agree"}, "mean_of_all_copies_eV": {"rev-vdW-DF2": 2.31, "r²SCAN+rVV10": 2.45, "optB88-vdW": 2.24, "RPBE": 3.92}, "in_rev-vdW-DF2": {"copies_by_their_bonds": {"H to 1 Co; N to 1 Al and 1 Co": 4, "N to 1 Al": 2}, "bonds_to_the_slab_Å": {"H–Co": "1.66 to 1.68", "N–Al": "1.92 to 2.14", "N–Co": "1.98 to 2.03"}, "to_the_nearest_other_copy_Å": "2.69 to 2.88", "mean_bader_charge_e": -0.69, "work_function_eV": 3.48, "largest_move_of_a_slab_atom_Å": 0.56, "structure_Å": "C 5.73 7.11 2.05; N 5.37 5.86 1.43; C 5.44 4.86 2.49; C 4.38 2.06 2.51; N 4.46 1.08 1.43; C 4.09 -0.18 2.02; C -0.77 7.40 3.56; N -1.65 8.13 2.68; C -2.55 8.84 3.55; C 1.65 4.21 2.62; N 1.43 3.31 1.50; C 1.24 1.98 2.01; C 8.18 2.74 2.62; N 8.40 3.64 1.50; C 8.59 4.98 2.01; C 3.02 6.97 3.30; N 3.28 8.11 2.47; C 3.52 9.25 3.31"}}, {"copies": 7, "per_nm²": 7.7, "mean_of_all_copies_eV": {"rev-vdW-DF2": 3.16, "r²SCAN+rVV10": 3.36, "optB88-vdW": 3.11, "RPBE": 4.83}, "in_rev-vdW-DF2": {"copies_by_their_bonds": {"H to 1 Co; N to 1 Al": 2, "C to 1 Co; H to 1 Co; N to 1 Al": 1, "C to 1 Al and 1 Co; H to 1 Co; N to 2 Al": 1, "N to 1 Al and 1 Co": 1, "C to 1 Al and 1 Co; H to 1 Co; N to 1 Al": 1, "N to 1 Co": 1}, "bonds_to_the_slab_Å": {"C–Al": "2.51 to 2.55", "C–Co": "2.18 to 2.27", "H–Co": "1.58 to 1.67", "N–Al": "1.94 to 2.11", "N–Co": "1.98 to 2.09"}, "to_the_nearest_other_copy_Å": "2.69 to 2.85", "mean_bader_charge_e": -0.71, "work_function_eV": 3.31, "moment_of_the_cell_μB": 0.82, "largest_move_of_a_slab_atom_Å": 0.82, "structure_Å": "C 0.36 4.06 3.43; N 0.75 3.89 2.04; C 2.16 3.67 2.00; C 3.66 8.81 3.30; N 4.14 8.75 1.90; C 5.46 8.14 1.86; C 5.14 3.23 3.59; N 5.56 3.47 2.22; C 6.95 3.21 2.24; C -2.27 6.15 2.38; N -1.35 6.88 1.52; C -0.34 7.30 2.48; C 3.28 0.84 3.47; N 3.59 0.97 2.04; C 4.98 0.77 1.85; C -0.77 1.31 3.92; N -0.61 1.43 2.49; C 0.74 1.12 2.21; C 2.34 6.39 2.22; N 3.66 6.01 1.87; C 4.42 5.87 3.10"}}, {"copies": 8, "per_nm²": 8.8, "mean_of_all_copies_eV": {"rev-vdW-DF2": 3.74, "r²SCAN+rVV10": 3.96, "optB88-vdW": 3.7, "RPBE": 5.51}, "in_rev-vdW-DF2": {"copies_by_their_bonds": {"C to 1 Al and 1 Co; H to 1 Co; N to 2 Al": 2, "C to 1 Co; H to 1 Co; N to 1 Al": 2, "N to 1 Al": 2, "H to 1 Co; N to 1 Al": 2}, "bonds_to_the_slab_Å": {"C–Al": "2.47", "C–Co": "2.09 to 2.29", "H–Co": "1.58 to 1.61", "N–Al": "1.92 to 2.06"}, "to_the_nearest_other_copy_Å": "2.69 to 2.71", "mean_bader_charge_e": -0.81, "work_function_eV": 3.46, "largest_move_of_a_slab_atom_Å": 0.84, "structure_Å": "C 3.72 8.72 3.18; N 4.17 8.76 1.77; C 5.54 8.31 1.71; C -3.37 5.86 3.26; N -2.90 5.74 1.90; C -1.53 5.42 1.86; C 4.99 3.32 3.87; N 5.39 3.40 2.47; C 6.76 3.08 2.53; C 0.44 4.08 3.18; N 0.89 4.13 1.77; C 2.26 3.67 1.71; C -0.85 1.43 3.90; N -0.78 1.61 2.45; C 0.58 1.40 2.12; C 3.19 1.23 3.26; N 3.66 1.10 1.90; C 5.02 0.78 1.86; C -1.57 7.95 3.87; N -1.17 8.04 2.47; C 0.21 7.72 2.53; C 2.42 6.07 3.90; N 2.50 6.24 2.45; C 3.86 6.03 2.12"}}], "denser_layers": "The search stopped once further copies bound over 3.5 eV more weakly than a lone one on PET-MAD. Beyond 5 in the cell further copies bind over 3.5 eV more weakly than a lone one in rev-vdW-DF2, so those rows are forced packings. A real layer may saturate well before that, or take up more by rebuilding the face further.", "unevenness": "In rev-vdW-DF2 these counts lie above patches of a thinner and a denser layer: 7 (0.24 eV a cell). Either the copies gather into islands, or the denser layer rebuilds the face, or the cell or the search missed a lower arrangement.", "lower_structures": ["In rev-vdW-DF2, with 7 in the cell, a start in which a copy broke up ended 2.98 eV a cell lower, so that layer is at best metastable.", "In rev-vdW-DF2, with 8 in the cell, a start in which a copy broke up ended 11.45 eV a cell lower, so that layer is at best metastable."], "whether_the_methods_agree_on_further_copies": {"margin_eV": 0.05, "on_each_member's_sign": {"agree": 6, "disagree": 0}, "on_each_pair's_order": {"agree": 11, "disagree": 0, "too_close_to_tell": 4}}, "doubts": ["Some of these results are doubtful; see the notes after them."], "notes_on_the_results": {"doubts": ["The layer of 5 had the program's warning on its electronic state: unconfirmed nonmagnetic state.", "The layer of 7 has a moment, but r²SCAN+rVV10 would make the whole slab a magnet. So that method ran without spin, and its energy includes rev-vdW-DF2's change with spin, of -0.02 eV.", "With 7, 8 in the cell, atoms of the slab move by up to 0.8 Å, which the listed structures don't show. So those energies include a lifting of atoms or a rebuilding of the face, which wasn't searched for itself. They can lie several eV a cell above the lowest, so no further copy's energy is listed between such a row and the next."]}, "run_times": ["a search for a fragment's layers with the learned potential PET-MAD (136 atoms): 5,329 s on 16 vCPUs (AMD EPYC).", "anneals by molecular dynamics, and relaxations with a learned potential, and not DFT, 8 runs (73 to 136 atoms): 98 to 177 s each on one shared H100.", "relaxations with a learned potential, and not DFT, 8 runs (73 to 136 atoms): 1 to 6 s each on one shared H100.", "rev-vdW-DF2 relaxation of a slab in our DFT code, 29 runs (64 to 136 atoms): 17 to 1,123 s each on 16 vCPUs (AMD EPYC).", "rev-vdW-DF2 single point on a slab in our DFT code, with a search for lower electronic states, 11 runs (64 to 136 atoms): 11 to 1,696 s each on 16 vCPUs (AMD EPYC).", "r²SCAN+rVV10 single point on a slab in our DFT code, with a search for lower electronic states, 9 runs (64 to 136 atoms): 66 to 206 s each on 16 vCPUs (AMD EPYC, Intel Xeon).", "optB88-vdW single point on a slab in our DFT code, with a search for lower electronic states, 8 runs (64 to 136 atoms): 23 to 76 s each on 16 vCPUs (AMD EPYC).", "RPBE single point on a slab in our DFT code, with a search for lower electronic states, 8 runs (64 to 136 atoms): 18 to 50 s each on 16 vCPUs (AMD EPYC).", "optB88-vdW single point on a slab in our DFT code, with a search for lower electronic states (127 atoms): 274 s on 32 vCPUs (AMD EPYC).", "RPBE single point on a slab in our DFT code, with a search for lower electronic states (127 atoms): 360 s on 32 vCPUs (Intel Xeon)."]}